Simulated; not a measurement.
{"formula": "RbLi2CeBr6", "space_group": "R-3", "property": "refractive index and optical absorption", "method": {"name": "r²SCAN+U by independent particles, moved to HSE06's gap, without excitons, local fields, phonons or spin–orbit coupling", "program": "dft", "known_error": "We have no test on magnets, and in our tests on 54 other crystals with direct gaps over 1.2 eV, it missed the refractive index measured below the gap by 3% on average."}, "notes": ["Spin–orbit coupling, which is left out, splits a partly filled f shell, and may change the gap and this spectrum markedly.", "The onsets share the error of HSE06's gap. We have no test on such magnets, and in our tests on 44 magnetic insulators of 3d metals HSE06 missed the measured gap by 0.7 eV on average.", "Coordinates of k are in the reciprocal axes of the conventional cell.", "The remaining notes are on the crystal's structure and ground state.", "In our tests on UO₂, CeO₂ and CeF₃, the gap in r²SCAN+U was about 1 to 3 eV too narrow (against the measured gaps in Chen and Kaltsoyannis, J. Phys. Chem. C 126, 11426, 2022; Lukens et al., Chemical Science, 2023; and Itoh et al., Journal of Luminescence, 2009).", "r²SCAN+U can choose the wrong magnetic order, or give one to a crystal that really has none."], "caution": "Some of these results are doubtful; see the notes after them.", "values": {"refractive_index_at_long_wavelengths": 1.59, "electronic_permittivity": 2.54, "refractive_index_at_589_nm": 1.61, "refractive_index_at_589_nm_by_polarisation": {"across c": 1.62, "along c": 1.6}, "birefringence_at_long_wavelengths": 0.02, "birefringence_at_589_nm": 0.022, "abbe_number": 51, "onset_of_direct_absorption_at_1_per_μm_eV": 6.19, "onset_above_band_gap_eV": 1.36, "onset_of_direct_absorption_at_10_per_μm_eV": 7.21, "direct_absorption_at_589_nm_per_μm": 0, "efficiency_of_an_ideal_solar_cell_0.5_μm_thick_by_direct_absorption_percent": 0.0}, "structure": {"cell": {"a": 7.091, "c": 24.856}, "sites": [["Rb", "3a", 0, 0, 0], ["Li", "6c", 0, 0, 0.1707], ["Ce", "3b", 0, 0, 0.5], ["Br", "18f", 0.0003, 0.3472, 0.4369]], "relaxed_in": "r²SCAN+U (U = 1 eV on Ce)", "starting_structure": "a calculated one from the Alexandria database"}, "ground_state": {"method": "r²SCAN+U", "program": "dft", "energy_above_hull_meV_per_atom": 31, "magnetic_order": "ferromagnetic", "kind_of_order_is_decided_in_this_method": false}, "notes_on_the_results": {"notes": ["Every transition is moved up by 2.68 eV, which makes the least direct gap 4.83 eV, as in HSE06. That is also its band gap.", "The transition across r²SCAN+U's least direct gap, at the zone-boundary point k = (0.5, 0, 0.5), is forbidden or nearly so: its Kane energy 2|p|²/m is under 0.01 eV. No transition at that point up to 3.0 eV higher has a mean Kane energy of 1 eV.", "Direct absorption that is under 1 per μm, but can still matter in a thick piece, begins at the least direct gap of 4.83 eV.", "Some polarisation reaches 1 per μm at 6.19 eV, and at 6.32 eV all of them do, a spread of 0.14 eV. By axis, it is first reached at 6.19 eV across c and 6.32 eV along c.", "Up to 12 eV, the mean ε₂, smoothed by 0.1 eV, has 5 peaks, of which the lowest in energy and the most prominent are 0.34 at 6.5 eV, 2.9 at 8.4 eV, 3.9 at 10.0 eV and 3.9 at 11.6 eV.", "The shift exceeds the gap that it corrects, so the strength of the absorption near the edge is uncertain. Where that absorption is strong, the index is uncertain too, even at long wavelengths. In a magnet one shift for all transitions is crude, and those within an ion's own shell, which colour many such crystals, are missing. r²SCAN+U misplaces the f levels of Ce, so the transitions from or to them are unreliable.", "The remaining notes are on the crystal's structure and ground state.", "The magnetic order is undecided, since the lowest states are too close to rank with confidence. The spins lie 7.1 Å or more apart and hardly couple, so they would be paramagnetic at all but the lowest temperatures."]}, "run_times": {"this_property": ["HSE06 single point with band energies, 2 runs (10 atoms, 25 k-points, bands at 3 k-points, spin-polarised): 2.5 to 3.5 min each on 16 vCPUs (AMD EPYC).", "PBEsol+U single point, 2 runs (10 atoms, 2×2×2 k-mesh, spin-polarised): 8 to 9 s each on 4 vCPUs (Intel Xeon).", "PBEsol+U search for the lowest filling of the orbitals (10 atoms, 2×2×2 k-mesh, spin-polarised, light settings): 17 s on 4 vCPUs (AMD EPYC).", "r²SCAN+U single point with independent-particle optics, 2 runs (10 atoms, 128 k-points, spin-polarised): 35 s (1 k-point for the optics, 33 empty bands) and 3.0 min (74 empty bands, k·p interpolation between the k-points) on 16 vCPUs (Intel Xeon).", "Together these used 2.6 vCPU-hours."]}}